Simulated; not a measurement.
{"formula": "TaNbPt2Ga2", "space_group": "Pm", "property": "band gap", "method": {"name": "HSE06, without phonons or spin–orbit coupling, but for the values that name the coupling", "program": "dft", "known_error": "In our tests on nine compounds of Pd, Pt or Ir without moments, none an oxide, fluoride or chloride, HSE06 missed the measured gap by 0.3 eV on average, either way."}, "notes": ["The change that spin–orbit coupling makes to the gap is from HSE06 made self-consistent with it.", "HSE06's band edges weren't searched for again with the coupling, so its gap with that may really be narrower.", "Coordinates of k are in the reciprocal axes of the conventional cell."], "caution": "The crystal's structure or ground state is in some doubt; see the notes after the results.", "values": {"band_gap_eV": 1.26, "gap_type": "direct", "valence_top_at": "zone-boundary point k = (0, 0.5, 0.5)", "conduction_bottom_at": "zone-boundary point k = (0, 0.5, 0.5)", "least_direct_gap_eV": 1.26, "band_gap_with_spin_orbit_eV": 1.14, "least_direct_gap_with_spin_orbit_eV": 1.14}, "structure": {"cell": {"a": 8.517, "b": 4.259, "c": 12.776, "beta": 109.47}, "sites": [["Ta", "1a", 0, 0, 0], ["Ta", "1a", 0.2501, 0, 0.5001], ["Ta", "1a", 0.5, 0, 1], ["Ta", "1b", 0.125, 0.5, 0.75], ["Nb", "1a", 0.7499, 0, 0.5], ["Nb", "1b", 0.3751, 0.5, 0.25], ["Nb", "1b", 0.625, 0.5, 0.75], ["Nb", "1b", 0.875, 0.5, 0.25], ["Pt", "1a", 0.1876, 0, 0.875], ["Pt", "1a", 0.4369, 0, 0.3754], ["Pt", "1a", 0.6878, 0, 0.8757], ["Pt", "1a", 0.9385, 0, 0.3754], ["Pt", "1b", 0.0622, 0.5, 0.1241], ["Pt", "1b", 0.3116, 0.5, 0.6248], ["Pt", "1b", 0.562, 0.5, 0.1241], ["Pt", "1b", 0.8136, 0.5, 0.6255], ["Ga", "1a", 0.1248, 0, 0.2497], ["Ga", "1a", 0.375, 0, 0.75], ["Ga", "1a", 0.625, 0, 0.2499], ["Ga", "1a", 0.8752, 0, 0.7503], ["Ga", "1b", 0.2499, 0.5, 0.9997], ["Ga", "1b", 0.5, 0.5, 0.5002], ["Ga", "1b", 0.75, 0.5, 0.9999], ["Ga", "1b", 1.0001, 0.5, 0.5001]], "relaxed_in": "r²SCAN", "starting_structure": "a calculated one from the Open Quantum Materials Database"}, "ground_state": {"method": "r²SCAN", "program": "dft", "energy_above_hull_meV_per_atom": 0, "band_gap_eV": 0.89, "band_gap_with_spin_orbit_eV": 0.79, "magnetic_order": "none"}, "notes_on_the_results": {"notes": ["The remaining notes are on the crystal's structure and ground state.", "The ground state's band edges weren't searched for again with spin–orbit coupling, so its gap with that may be too wide."]}, "run_times": {"this_property": ["HSE06 single point with band energies (24 atoms, 50 k-points, bands at 8 k-points): 2.2 min on 32 vCPUs (Intel Xeon).", "HSE06 single point with band energies (24 atoms, 12 k-points, bands at 1 k-point): 28 s on 16 vCPUs (AMD EPYC).", "HSE06+SOC single point with band energies (24 atoms, 12 k-points, bands at 1 k-point): 4.3 min on 32 vCPUs (Intel Xeon).", "Together these used 3.6 vCPU-hours."]}}